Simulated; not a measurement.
{"subject": "A step of wet etching: the Si–Si bond of Si(SiH₃)(OH)₂–SiH₃, attacked in water by H₃PO₄, with 3 further water molecules", "context": "The cluster is a free molecule that stands for one site of silicon, with no lattice to hold it. The etchant is met in hot phosphoric acid. Clusters and etchants are crossed systematically, so this needn't be a workable etch, and one step's rate isn't a film's etch rate.", "cluster_smiles": "O[Si:1](O)([SiH3])[SiH3:2]", "etchant_smiles": "[OH:3]P(O)(O)=O", "numbered_atoms": "1 is the centre, 2 leaves it, and 3 or an atom like it attacks. Protons on N, O, S and halogens are free to move, so the names are of the starting forms.", "total_charge": 0, "method": {"search": "A learned potential (OrbMol-v2), with a correction for the solvent that we fitted to DFT, searched at random for the complexes, intermediates and saddles, with protons passing directly or by way of the other molecules. It kept only paths on which the named etchant breaks the named bond, though a water may bind the centre too, and which leave the cluster's other bonds whole. So an attack by another of the molecules, on another bond or on a capping group may be faster. Most of that search ran on a quicker network that we taught to copy the potential, which then refined the lowest. All structures are closed shells, so no path by way of radicals, or of the solid's own electrons and holes, was searched.", "structures_and_vibrations": "B3LYP-D4 in PySCF, in a C-PCM continuum of water with SMD's radii (but at least 2 Å for metals), then converged the lowest candidates, followed each saddle downhill to both its ends by relaxations in short steps, and gave the vibrations, by differences of its forces. Its basis is def2-SVP on H to F, and def2-TZVP on heavier atoms without the main groups' f functions, with diffuse functions on N, chalcogens and halogens. Every structure, vibration and energy here is from DFT or beyond. ", "energies": "Final energies are single points by PySCF, in the def2-TZVPD basis with density fitting, in SMD's continuum of water at 25 °C, with SMD18's radii for Br and I and at least 2 Å for each metal. Elements past Kr have def2's scalar-relativistic core potentials, and there is no other relativity, no spin–orbit coupling and no counterpoise correction. The second continuum is C-PCM, with 1.2 times the van der Waals radii (1.32 Å for H, and at least 2.4 Å for metals) and no surface tensions. The values in a vacuum are on the same structures. There most ions with two or more negative charges don't bind their last electrons, which only the basis holds in. CCSD(T) is a composite estimate of its basis limit in a vacuum, with ωB97M-V's solvation energy added: Hartree–Fock in quadruple zeta, MP2's correlation extrapolated from triple and quadruple zeta (both by PySCF), and Psi4's DLPNO-CCSD(T) less its local MP2 in triple zeta, with its normal cut-offs, but for a tight one on pairs and looser ones on triples. The bases are jun-cc-pV(n+d)Z for H, B to F and Al to Cl, cc-pwCVnZ for the d block, and aug-cc-pwCVnZ less its highest diffuse shell for the heavier p block, with core potentials from Cu on. The d block's outer cores and the heavier p block's d shells are correlated, and other cores are frozen. On 14 small reactions of ours, the local approximation was 0.014 eV (0.6% of their mean size) from canonical CCSD(T) on average, and at most 0.04 eV (3%), and bound every complex a little too weakly. ωB97M-V was repeated in def2-QZVPPD, as a check of the basis. Psi4 repeated ωB97M-V as a second code, with PCMSolver's IEF-PCM on the same spheres, in the median of five tilings. It began from PySCF's orbitals in a small basis, and took from PySCF SMD's surface tensions and any core potentials' integrals.", "charges_and_bond_orders": "Charges, Wiberg's bond orders (both in intrinsic atomic orbitals) and frontier levels are ωB97M-V's in SMD. Atoms are numbered by their lines in that point's own structure, and angles are in degrees.", "free_energies": "A free energy adds to each method's energy the zero-point and thermal terms of a rigid rotor and harmonic oscillator, with Grimme's free-rotor entropy for soft modes, at 1 mol/L. Each state is the lowest arrangement that was found for it, with no symmetry number or entropy of conformers, so values are for one bond. Changes of conformer and of hydrogen bonds, the moves of protons away from an intermediate's centre or within the reactants' and products' complexes, and a metal's uptake of water are all taken to be fast.", "barriers_and_rates": "The barrier is the largest rise in free energy along the path, from the separate reactants, their complex, or any intermediate that is reached before that rise's top. B3LYP-D4, with estimated thermal terms, judges which minima off the path are so reached. But where such a minimum seemed deep enough to raise the barrier, and its way in lay within about 30 kJ/mol of that top, ωB97M-V at 25 °C settles it for all methods. Every method's barrier is along the path that is lowest by ωB97M-V, which needn't be its own lowest. Rates are Eyring's, with no tunnelling or recrossing. The continuum is that of pure water at 25 °C at every temperature, which is a rough stand-in for a hot or concentrated bath, and its own entropy is counted in the energy. Bringing molecules together costs a gas's entropy here, so a barrier from the separate reactants probably grows too fast with temperature, by roughly 15 kJ/mol in 100 K, and these rates give no reliable activation energy."}, "known_errors": "These calculations missed their check against measurements, in every method. On 31 measured rates of molecules in water, ωB97M-V's barriers are 13 kJ/mol (17%) off on average, which is over a hundredfold in rate. It orders 49 of 53 clearly different pairs of molecules' rates rightly, but its differences are about as far off as the measured ones are large. Against 19 etch rates of Si, Ge and their compounds, each taken as one site's barrier, it's 27 kJ/mol (30%) off, and orders only 16 of 21 clear pairs rightly, so it doesn't predict selectivities. Its 22 activation energies are 30 kJ/mol (51%) too low on average. No molecule tested an oxidation, fluoride's attack on Si, or any bond of Si or Ge but Si–O, and nothing tested HfO₂, ZrO₂, a low-k film or any III–V compound but AlN. For Si–Si and Si–H bonds, ωB97M-V's barriers are 4 kJ/mol (5%) off on average against five etch rates of silicon, in baths with no oxidant. In our own tests, three new searches in place of the one, with an earlier and less thorough way of following them up, moved 102 barriers by 4 kJ/mol (6%) on average, 13 of them by over 10, and by at most 26. Converging and vibrating the structures again in a triple-zeta basis on every atom moved 21 smaller cases' barriers by 1.2 kJ/mol (1.4%) on average, and by at most 4. The forces leave out the grid's response. Adding it, on a finer grid, moved 34 structures' free energies by 0.3 kJ/mol on average (0.4% of a typical barrier), and by at most 3.", "separate_reactants": {"about": "The zero of every level is the cluster alone at 1 mol/L, and the etchant together with its waters at 1 mol/L, each in the continuum.", "cluster": {"centre": "Si2", "centre's_charge": 1.08, "centre's_neighbours": [{"atoms": "Si2–Si5", "group": "SiH₃, which leaves", "length_ang": 2.353, "bond_order": 0.93, "charge": 0.33}, {"atoms": "Si2–O1", "group": "OH", "length_ang": 1.664, "bond_order": 0.75, "charge": -0.91, "hydrogen_bonds_accepted": 0, "angle_from_the_leaving_atom": 111}, {"atoms": "Si2–O3", "group": "OH", "length_ang": 1.664, "bond_order": 0.75, "charge": -0.91, "hydrogen_bonds_accepted": 0, "angle_from_the_leaving_atom": 104}, {"atoms": "Si2–Si4", "group": "SiH₃", "length_ang": 2.353, "bond_order": 0.93, "charge": 0.33, "angle_from_the_leaving_atom": 115}], "highest_filled_eV": -9.265, "lowest_empty_eV": 0.773}, "etchant_with_its_waters": {"molecules": "H₃PO₄ + 3 H₂O", "highest_filled_eV": -11.023, "imaginary_modes_counted_as_real_per_cm": ["14i"]}}, "mechanism": "direct: no adduct of the new group was found to lie on the path", "lowest_path_found": [{"point": "the reactants' complex", "molecules": "Si₃H₈O₂ + H₃PO₄ + 3 H₂O", "free_energy_at_25_C_kJ_per_mol": {"ωB97M-V": 18.1, "PBE0-D3(BJ)": 8.9, "r²SCAN-D4": 7.7, "LC-ωPBE-D3(BJ)": 16.7, "ωB97M-V in C-PCM": 10.9}, "energy_without_thermal_terms_by_ωB97M-V_kJ_per_mol": -46.6, "centre": "Si2", "centre's_charge": 1.04, "centre's_neighbours": [{"atoms": "Si2–Si5", "group": "SiH₃, which leaves", "length_ang": 2.353, "bond_order": 0.94, "charge": 0.34}, {"atoms": "Si2–O1", "group": "OH", "length_ang": 1.664, "bond_order": 0.75, "charge": -0.89, "hydrogen_bonds_accepted": 1, "angle_from_the_leaving_atom": 110}, {"atoms": "Si2–O3", "group": "OH", "length_ang": 1.663, "bond_order": 0.76, "charge": -0.9, "hydrogen_bonds_accepted": 1, "angle_from_the_leaving_atom": 105}, {"atoms": "Si2–Si4", "group": "SiH₃", "length_ang": 2.355, "bond_order": 0.94, "charge": 0.34, "angle_from_the_leaving_atom": 116}]}, {"point": "saddle 1", "what": "Between the two ends of its descents, Si2–O10 forms, Si2–Si5 breaks, H14 moves from O1 to Si5, H27 moves from O9 to O12 and H28 moves from O12 to O1.", "unstable_mode_per_cm": "42i", "that_mode_mostly_changes": ["Si5–H14", "Si2–Si5"], "free_energy_at_25_C_kJ_per_mol": {"ωB97M-V": 92.1, "PBE0-D3(BJ)": 89.5, "r²SCAN-D4": 86.2, "LC-ωPBE-D3(BJ)": 106.9, "ωB97M-V in C-PCM": 95.9}, "energy_without_thermal_terms_by_ωB97M-V_kJ_per_mol": 27.6, "centre": "Si2", "centre's_charge": 1.49, "centre's_neighbours": [{"atoms": "Si2–Si5", "group": "SiH₃, which leaves", "length_ang": 3.463, "bond_order": 0.1, "charge": -0.28}, {"atoms": "Si2–O1", "group": "OH", "length_ang": 1.663, "bond_order": 0.69, "charge": -0.87, "hydrogen_bonds_accepted": 1, "angle_from_the_leaving_atom": 70}, {"atoms": "Si2–O3", "group": "OH", "length_ang": 1.652, "bond_order": 0.73, "charge": -0.87, "hydrogen_bonds_accepted": 1, "angle_from_the_leaving_atom": 79}, {"atoms": "Si2–Si4", "group": "SiH₃", "length_ang": 2.329, "bond_order": 0.92, "charge": 0.33, "angle_from_the_leaving_atom": 78}, {"atoms": "Si2–O10", "group": "O(P)", "length_ang": 1.67, "bond_order": 0.67, "charge": -0.96, "hydrogen_bonds_accepted": 0, "angle_from_the_leaving_atom": 172}], "other_changing_bonds": [{"atoms": "O1–H28", "length_ang": 1.562, "bond_order": 0.16}, {"atoms": "Si5–H14", "length_ang": 2.429, "bond_order": 0.12}, {"atoms": "O9–H27", "length_ang": 1.448, "bond_order": 0.23}, {"atoms": "O12–H27", "length_ang": 1.056, "bond_order": 0.59}, {"atoms": "O12–H28", "length_ang": 1.024, "bond_order": 0.65}]}, {"point": "the products' complex", "molecules": "Si₂H₇PO₆ + SiH₄ + 3 H₂O", "free_energy_at_25_C_kJ_per_mol": {"ωB97M-V": -97.6, "PBE0-D3(BJ)": -81.4, "r²SCAN-D4": -93.4, "LC-ωPBE-D3(BJ)": -87.3, "ωB97M-V in C-PCM": -99.3}, "energy_without_thermal_terms_by_ωB97M-V_kJ_per_mol": -156.5, "centre": "Si2", "centre's_charge": 1.53, "centre's_neighbours": [{"atoms": "Si2–Si5", "group": "SiH₄, which leaves", "length_ang": 4.533, "bond_order": 0, "charge": 0.56}, {"atoms": "Si2–O1", "group": "OH", "length_ang": 1.626, "bond_order": 0.8, "charge": -0.93, "hydrogen_bonds_accepted": 0}, {"atoms": "Si2–O3", "group": "OH", "length_ang": 1.653, "bond_order": 0.74, "charge": -0.88, "hydrogen_bonds_accepted": 1}, {"atoms": "Si2–Si4", "group": "SiH₃", "length_ang": 2.337, "bond_order": 0.91, "charge": 0.32}, {"atoms": "Si2–O10", "group": "O(P)", "length_ang": 1.67, "bond_order": 0.65, "charge": -0.97, "hydrogen_bonds_accepted": 0}]}], "barrier": {"at_25_C_kJ_per_mol": {"ωB97M-V": 92.1, "PBE0-D3(BJ)": 89.5, "r²SCAN-D4": 86.2, "LC-ωPBE-D3(BJ)": 106.9, "ωB97M-V in C-PCM": 95.9}, "range_over_the_methods_kJ_per_mol": 20.7, "that_range_as_percent_of_ωB97M-V's_barrier": 22, "by_ωB97M-V_it_runs": "from the separate reactants to saddle 1", "its_parts_by_ωB97M-V_kJ_per_mol": {"energy_in_a_vacuum": -25.7, "the_continuum": 53.3, "zero_point_energy": 5.0, "thermal_enthalpy": -5.1, "minus_T_times_entropy": 64.6}, "the_same_rise_by_the_structures'_B3LYP-D4_kJ_per_mol": 95.8, "the_same_rise_in_repeats_kJ_per_mol": {"ωB97M-V/def2-QZVPPD": 91.4, "ωB97M-V by Psi4": 92.7}}, "rates": [{"celsius": 25, "barrier_by_ωB97M-V_kJ_per_mol": 92.1, "log10_of_the_rate_per_second_with_1_mol_per_L_of_etchant": {"ωB97M-V": -3.3, "PBE0-D3(BJ)": -2.9, "r²SCAN-D4": -2.3, "LC-ωPBE-D3(BJ)": -5.9, "ωB97M-V in C-PCM": -4.0}, "log10_of_the_dilute_rate_constant_from_the_separate_reactants_by_ωB97M-V_L_per_mol_s": -3.3}, {"celsius": 80, "barrier_by_ωB97M-V_kJ_per_mol": 104.0, "log10_of_the_rate_per_second_with_1_mol_per_L_of_etchant": {"ωB97M-V": -2.5, "PBE0-D3(BJ)": -2.1, "r²SCAN-D4": -1.6, "LC-ωPBE-D3(BJ)": -4.7, "ωB97M-V in C-PCM": -3.1}}, {"celsius": 160, "barrier_by_ωB97M-V_kJ_per_mol": 121.4, "log10_of_the_rate_per_second_with_1_mol_per_L_of_etchant": {"ωB97M-V": -1.7, "PBE0-D3(BJ)": -1.4, "r²SCAN-D4": -1.0, "LC-ωPBE-D3(BJ)": -3.5, "ωB97M-V in C-PCM": -2.1}}], "another_path": {"mechanism": "associative: the centre takes a new group, and the bond breaks afterwards", "points": ["the reactants' complex", {"point": "saddle 2", "what": "Between the two ends of its descents, Si2–O10 forms.", "unstable_mode_per_cm": "78i", "that_mode_mostly_changes": ["Si2–O10"], "free_energy_at_25_C_kJ_per_mol": {"ωB97M-V": 61.1, "PBE0-D3(BJ)": 61.5, "r²SCAN-D4": 56.5, "LC-ωPBE-D3(BJ)": 64.8, "ωB97M-V in C-PCM": 52.9}, "energy_without_thermal_terms_by_ωB97M-V_kJ_per_mol": -9.3, "centre": "Si2", "centre's_charge": 1.11, "centre's_neighbours": [{"atoms": "Si2–Si5", "group": "SiH₃, which leaves", "length_ang": 2.408, "bond_order": 0.86, "charge": 0.22}, {"atoms": "Si2–O1", "group": "OH", "length_ang": 1.689, "bond_order": 0.71, "charge": -0.86, "hydrogen_bonds_accepted": 1, "angle_from_the_leaving_atom": 100}, {"atoms": "Si2–O3", "group": "OH", "length_ang": 1.705, "bond_order": 0.67, "charge": -0.84, "hydrogen_bonds_accepted": 2, "angle_from_the_leaving_atom": 99}, {"atoms": "Si2–Si4", "group": "SiH₃", "length_ang": 2.348, "bond_order": 0.92, "charge": 0.34, "angle_from_the_leaving_atom": 101}, {"atoms": "Si2–O10", "group": "O(P)", "length_ang": 2.118, "bond_order": 0.24, "charge": -0.99, "hydrogen_bonds_accepted": 0, "angle_from_the_leaving_atom": 178}]}, {"point": "intermediate 1", "what": "an adduct", "molecules": "Si₃H₁₁PO₆ + 3 H₂O", "free_energy_at_25_C_kJ_per_mol": {"ωB97M-V": 60.9, "PBE0-D3(BJ)": 59.1, "r²SCAN-D4": 54.1, "LC-ωPBE-D3(BJ)": 63.8, "ωB97M-V in C-PCM": 53.2}, "energy_without_thermal_terms_by_ωB97M-V_kJ_per_mol": -9.8, "centre": "Si2", "centre's_charge": 1.13, "centre's_neighbours": [{"atoms": "Si2–Si5", "group": "SiH₃, which leaves", "length_ang": 2.428, "bond_order": 0.83, "charge": 0.18}, {"atoms": "Si2–O1", "group": "OH", "length_ang": 1.697, "bond_order": 0.69, "charge": -0.86, "hydrogen_bonds_accepted": 1, "angle_from_the_leaving_atom": 97}, {"atoms": "Si2–O3", "group": "OH", "length_ang": 1.713, "bond_order": 0.66, "charge": -0.84, "hydrogen_bonds_accepted": 2, "angle_from_the_leaving_atom": 97}, {"atoms": "Si2–Si4", "group": "SiH₃", "length_ang": 2.356, "bond_order": 0.9, "charge": 0.32, "angle_from_the_leaving_atom": 98}, {"atoms": "Si2–O10", "group": "O(P)", "length_ang": 1.978, "bond_order": 0.31, "charge": -0.98, "hydrogen_bonds_accepted": 0, "angle_from_the_leaving_atom": 179}]}, {"point": "held point 1", "what": "No clearly lower saddle was found for this part, in which Si2–Si5 breaks. So B3LYP-D4 held that bond at a series of lengths, and relaxed each structure from its neighbour, starting from an arrangement that the learned potential had searched for. This is that scan's highest point.", "scan's_lengths_ang": [2.43, 2.5, 2.66, 2.81, 2.98, 3.14, 3.31, 3.47], "scan's_B3LYP-D4_energies_above_a_minimum_with_the_bond_whole_kJ_per_mol": [2.0, 2.5, 8.5, 14.5, 21.0, 25.6, 28.5, 29.1], "free_energy_at_25_C_kJ_per_mol": {"ωB97M-V": 93.9, "PBE0-D3(BJ)": 90.0, "r²SCAN-D4": 88.7, "LC-ωPBE-D3(BJ)": 108.8, "ωB97M-V in C-PCM": 93.7}, "energy_without_thermal_terms_by_ωB97M-V_kJ_per_mol": 25.5, "centre": "Si2", "centre's_charge": 1.49, "centre's_neighbours": [{"atoms": "Si2–Si5", "group": "SiH₃, which leaves", "length_ang": 3.471, "bond_order": 0.09, "charge": -0.28}, {"atoms": "Si2–O1", "group": "OH", "length_ang": 1.659, "bond_order": 0.71, "charge": -0.87, "hydrogen_bonds_accepted": 1, "angle_from_the_leaving_atom": 70}, {"atoms": "Si2–O3", "group": "OH", "length_ang": 1.656, "bond_order": 0.72, "charge": -0.87, "hydrogen_bonds_accepted": 1, "angle_from_the_leaving_atom": 77}, {"atoms": "Si2–Si4", "group": "SiH₃", "length_ang": 2.331, "bond_order": 0.92, "charge": 0.34, "angle_from_the_leaving_atom": 78}, {"atoms": "Si2–O10", "group": "O(P)", "length_ang": 1.666, "bond_order": 0.67, "charge": -0.96, "hydrogen_bonds_accepted": 0, "angle_from_the_leaving_atom": 172}]}, {"point": "intermediate 2", "what": "an intermediate with the bond broken and a new group on the centre", "molecules": "Si₂H₇PO₆ + SiH₃⁻ + H₃O⁺ + 2 H₂O", "free_energy_at_25_C_kJ_per_mol": {"ωB97M-V": 83.2, "PBE0-D3(BJ)": 76.0, "r²SCAN-D4": 70.6, "LC-ωPBE-D3(BJ)": 93.4, "ωB97M-V in C-PCM": 88.9}, "energy_without_thermal_terms_by_ωB97M-V_kJ_per_mol": 24.2, "centre": "Si2", "centre's_charge": 1.52, "centre's_neighbours": [{"atoms": "Si2–Si5", "group": "SiH₃, which leaves", "length_ang": 4.221, "bond_order": 0, "charge": -0.23}, {"atoms": "Si2–O1", "group": "OH", "length_ang": 1.634, "bond_order": 0.8, "charge": -0.9, "hydrogen_bonds_accepted": 0, "angle_from_the_leaving_atom": 135}, {"atoms": "Si2–O3", "group": "OH", "length_ang": 1.644, "bond_order": 0.75, "charge": -0.89, "hydrogen_bonds_accepted": 1, "angle_from_the_leaving_atom": 44}, {"atoms": "Si2–Si4", "group": "SiH₃", "length_ang": 2.336, "bond_order": 0.93, "charge": 0.32, "angle_from_the_leaving_atom": 71}, {"atoms": "Si2–O10", "group": "O(P)", "length_ang": 1.679, "bond_order": 0.63, "charge": -0.97, "hydrogen_bonds_accepted": 0, "angle_from_the_leaving_atom": 116}]}, {"point": "saddle 3", "what": "Between the two ends of its descents, H14 moves from O1 to Si5 and H28 moves from O12 to O1.", "unstable_mode_per_cm": "482i", "that_mode_mostly_changes": ["Si5–H14", "O1–H14"], "free_energy_at_25_C_kJ_per_mol": {"ωB97M-V": 86.5, "PBE0-D3(BJ)": 80.6, "r²SCAN-D4": 73.3, "LC-ωPBE-D3(BJ)": 99.3, "ωB97M-V in C-PCM": 89.0}, "energy_without_thermal_terms_by_ωB97M-V_kJ_per_mol": 29.1, "centre": "Si2", "centre's_charge": 1.49, "centre's_neighbours": [{"atoms": "Si2–Si5", "group": "SiH₃, which leaves", "length_ang": 4.038, "bond_order": 0, "charge": -0.11}, {"atoms": "Si2–O1", "group": "OH", "length_ang": 1.634, "bond_order": 0.78, "charge": -0.92, "hydrogen_bonds_accepted": 1, "angle_from_the_leaving_atom": 45}, {"atoms": "Si2–O3", "group": "OH", "length_ang": 1.633, "bond_order": 0.81, "charge": -0.91, "hydrogen_bonds_accepted": 0, "angle_from_the_leaving_atom": 153}, {"atoms": "Si2–Si4", "group": "SiH₃", "length_ang": 2.33, "bond_order": 0.93, "charge": 0.35, "angle_from_the_leaving_atom": 93}, {"atoms": "Si2–O10", "group": "O(P)", "length_ang": 1.697, "bond_order": 0.6, "charge": -0.96, "hydrogen_bonds_accepted": 0, "angle_from_the_leaving_atom": 76}], "other_changing_bonds": [{"atoms": "O1–H14", "length_ang": 1.127, "bond_order": 0.5}, {"atoms": "O1–H28", "length_ang": 1.568, "bond_order": 0.17}, {"atoms": "Si5–H14", "length_ang": 1.977, "bond_order": 0.4}, {"atoms": "O12–H28", "length_ang": 1.025, "bond_order": 0.66}]}, "the products' complex"], "barrier_at_25_C_kJ_per_mol": {"ωB97M-V": 93.9, "PBE0-D3(BJ)": 90.0, "r²SCAN-D4": 88.7, "LC-ωPBE-D3(BJ)": 108.8, "ωB97M-V in C-PCM": 93.7}}, "net_reaction": {"about": "That bond's reaction with the neutral reagent, between separate molecules in the continuum with no explicit water, each at 1 mol/L but for water, which is pure. Against eight measured equilibria, ωB97M-V's net reactions are 28 kJ/mol (109%) too favourable for the four in which HF replaces a borate's OH, and 6 (47%) off on average for the rest.", "smiles": "O=P(O)(O)O + O[Si](O)([SiH3])[SiH3] >> O=P(O)(O)O[Si](O)(O)[SiH3] + [SiH4]", "free_energy_at_25_C_kJ_per_mol": {"ωB97M-V": -124.8, "PBE0-D3(BJ)": -104.0, "r²SCAN-D4": -116.9, "LC-ωPBE-D3(BJ)": -112.7, "CCSD(T)": -121.8, "ωB97M-V in C-PCM": -130.5}, "energy_without_thermal_terms_by_ωB97M-V_kJ_per_mol": -127.0}, "other_saddles_or_held_points": {"about": "These are the structures' own B3LYP-D4 energies, with no thermal terms, above the reactants' complex. None is on the paths above.", "list": [{"between": ["the products' complex", "intermediate 1"], "is_a_saddle": true, "energy_kJ_per_mol": 86.1, "changing_bonds_ang": ["Si–Si 3.45", "Si–H 2.48"]}]}, "starts_in_the_search": 9031, "series": ["Si–SiH₃, with OH or SiH₃ on the centre, in which what changes is the number of SiH₃ groups on the centre", "Si(SiH₃)–SiH₃, with H or OH on the centre, in which what changes is the number of OH groups on the centre", "Si(SiH₃)–SiH₃, with OH or F on the centre, in which what changes is the number of F groups on the centre", "M(OH)₂ with two M′H₃ groups, one of which leaves, in which what changes is the elements M and M′", "Si(SiH₃)(OH)₂–SiH₃ with each etchant"], "structures_ang": {"the separate cluster": ["O -1.272 -1.494 0.429", "Si -0.250 -0.180 0.429", "O -0.117 0.490 1.946", "Si -1.259 1.321 -1.077", "Si 1.951 -0.820 -0.104", "H -1.014 -2.288 0.924", "H -0.899 0.903 2.347", "H -2.605 1.724 -0.587", "H -0.422 2.542 -1.217", "H -1.409 0.693 -2.417", "H 2.867 0.349 -0.034", "H 1.998 -1.378 -1.482", "H 2.433 -1.861 0.844"], "the reactants' complex": ["O 0.880 -0.285 -1.223", "Si 1.578 0.244 0.191", "O 0.455 0.990 1.165", "Si 2.412 -1.701 1.222", "Si 3.172 1.913 -0.269", "O -2.838 -0.072 -0.116", "P -2.546 -1.066 1.062", "O -3.926 -1.360 1.791", "O -2.298 -2.457 0.416", "O -1.499 -0.569 1.997", "O -0.522 -2.587 -1.393", "O -0.375 1.598 -2.642", "O -1.575 2.198 -0.214", "H 0.455 0.400 -1.816", "H -0.259 0.401 1.544", "H 1.308 -2.657 1.507", "H 3.405 -2.374 0.343", "H 3.080 -1.354 2.505", "H 3.808 2.398 0.985", "H 4.237 1.382 -1.161", "H 2.524 3.068 -0.948", "H -2.384 0.837 -0.101", "H -4.221 -0.656 2.395", "H -1.559 -2.510 -0.310", "H 0.019 -1.755 -1.358", "H 0.103 -3.310 -1.229", "H -0.865 1.995 -1.888", "H 0.217 2.297 -2.959", "H -0.790 2.003 0.352", "H -1.995 2.992 0.150"], "saddle 1": ["O 1.901 0.265 0.280", "Si 0.450 -0.547 0.315", "O -0.598 0.053 1.444", "Si 0.624 -2.869 0.320", "Si 2.207 -1.159 3.236", "O -0.872 2.371 -1.241", "P -0.502 1.122 -2.109", "O -1.715 0.707 -2.986", "O 0.692 1.413 -2.956", "O -0.266 -0.073 -1.117", "O -3.865 0.515 -1.609", "O 2.930 1.251 -1.860", "O -2.621 1.699 0.568", "H 2.406 -0.031 1.094", "H -0.393 -0.133 2.377", "H -0.310 -3.454 -0.682", "H 0.271 -3.402 1.658", "H 2.010 -3.263 -0.031", "H 0.840 -1.001 3.909", "H 2.500 -2.576 3.702", "H 3.023 -0.411 4.282", "H -1.588 2.224 -0.538", "H -2.604 0.587 -2.473", "H 3.502 0.610 -2.321", "H -3.568 0.879 -0.742", "H -4.127 -0.402 -1.430", "H 2.026 1.342 -2.398", "H 2.648 0.836 -0.967", "H -2.015 1.109 1.074", "H -2.986 2.338 1.201"], "the products' complex": ["O 1.734 1.731 1.520", "Si 0.620 0.549 1.450", "O -0.793 1.262 1.925", "Si 1.139 -1.377 2.667", "Si -0.830 -3.304 -0.449", "O 0.117 2.045 -1.692", "P 0.618 0.554 -1.636", "O -0.361 -0.345 -2.456", "O 2.010 0.446 -2.126", "O 0.440 0.082 -0.143", "O -2.815 0.013 -1.761", "O 3.749 1.482 -0.227", "O -2.124 2.287 -0.335", "H -1.095 -4.560 0.296", "H -1.461 0.719 2.374", "H 0.015 -2.346 2.613", "H 1.399 -1.015 4.084", "H 2.355 -2.000 2.086", "H -1.163 -3.508 -1.880", "H -1.674 -2.220 0.108", "H 0.602 -2.951 -0.314", "H -0.767 2.227 -1.243", "H -1.351 -0.253 -2.199", "H 3.243 1.134 -0.998", "H -2.733 0.822 -1.204", "H -3.111 -0.686 -1.155", "H 2.528 1.681 0.914", "H 4.107 2.334 -0.522", "H -2.597 3.131 -0.263", "H -1.801 2.067 0.567"], "saddle 2": ["O 0.316 0.649 1.682", "Si 0.039 -0.822 0.899", "O 1.105 -1.231 -0.368", "Si -2.192 -1.524 0.701", "Si 0.846 -2.335 2.589", "O -1.574 2.840 -0.990", "P -0.516 1.750 -1.348", "O -0.690 1.519 -2.889", "O 0.868 2.427 -1.077", "O -0.713 0.467 -0.603", "O 0.320 -0.889 -3.117", "O 2.838 0.787 -1.113", "O -1.581 2.708 1.610", "H 0.810 0.599 2.514", "H 1.677 -1.994 -0.190", "H -3.131 -0.418 1.034", "H -2.491 -1.991 -0.680", "H -2.505 -2.656 1.623", "H 0.762 -3.754 2.129", "H 0.001 -2.246 3.817", "H 2.258 -2.127 3.039", "H -1.681 2.895 0.024", "H -0.317 0.604 -3.133", "H 1.686 1.808 -1.122", "H 0.604 -1.064 -2.191", "H 1.127 -0.961 -3.650", "H 3.171 0.632 -2.011", "H 2.317 -0.019 -0.883", "H -2.417 2.375 1.971", "H -0.936 1.969 1.731"], "intermediate 1": ["O 0.289 0.686 1.701", "Si 0.012 -0.753 0.846", "O 1.118 -1.205 -0.382", "Si -2.200 -1.552 0.704", "Si 0.815 -2.287 2.548", "O -1.537 2.825 -0.946", "P -0.480 1.747 -1.318", "O -0.677 1.486 -2.846", "O 0.908 2.413 -1.065", "O -0.671 0.463 -0.557", "O 0.323 -0.902 -3.113", "O 2.866 0.779 -1.180", "O -1.604 2.721 1.631", "H 0.753 0.591 2.546", "H 1.685 -1.959 -0.160", "H -3.173 -0.477 1.050", "H -2.519 -2.024 -0.672", "H -2.463 -2.693 1.629", "H 0.727 -3.708 2.087", "H -0.034 -2.211 3.776", "H 2.225 -2.107 3.023", "H -1.654 2.878 0.074", "H -0.301 0.568 -3.091", "H 1.730 1.795 -1.144", "H 0.629 -1.086 -2.194", "H 1.118 -0.964 -3.665", "H 3.164 0.627 -2.091", "H 2.350 -0.025 -0.934", "H -2.447 2.385 1.973", "H -0.955 1.988 1.771"], "held point 1": ["O 0.208 0.671 1.463", "Si -0.419 -0.707 0.783", "O 0.542 -1.311 -0.423", "Si -1.129 -2.315 2.314", "Si 2.534 -1.454 2.446", "O -3.972 0.563 -0.972", "P -2.427 0.844 -1.060", "O -2.016 0.408 -2.501", "O -2.184 2.270 -0.726", "O -1.739 -0.149 -0.068", "O 0.545 0.116 -2.757", "O 1.606 2.508 -1.934", "O 0.164 2.909 0.106", "H 0.995 0.373 2.007", "H 1.377 -1.722 -0.131", "H -1.202 -1.718 3.669", "H -2.479 -2.817 1.934", "H -0.183 -3.457 2.313", "H 3.961 -0.935 2.558", "H 2.750 -2.316 1.194", "H 2.630 -2.574 3.470", "H -4.261 -0.342 -1.192", "H -1.016 0.308 -2.676", "H -0.784 2.776 -0.245", "H 0.865 -0.337 -3.553", "H 0.694 -0.501 -1.999", "H 2.545 2.393 -1.721", "H 1.303 1.637 -2.292", "H 0.794 2.769 -0.714", "H 0.296 2.107 0.705"], "intermediate 2": ["O 2.329 -2.108 0.970", "Si 1.489 -0.832 0.390", "O 0.456 -1.315 -0.794", "Si 2.997 0.831 -0.255", "Si 0.445 0.543 -3.462", "O -1.481 0.483 2.939", "P -0.289 0.929 2.179", "O 0.718 1.813 3.016", "O -0.536 1.889 0.978", "O 0.518 -0.311 1.657", "O -2.712 -1.739 2.069", "O -1.881 0.981 -1.035", "O -2.126 -1.534 -0.356", "H 1.874 -2.914 1.263", "H 0.350 -0.695 -1.610", "H 3.893 0.309 -1.315", "H 2.258 2.014 -0.757", "H 3.806 1.219 0.929", "H 0.071 -0.198 -4.733", "H 1.948 0.619 -3.661", "H 0.088 1.954 -3.898", "H -2.267 -0.951 2.480", "H 0.954 1.450 3.888", "H -1.112 1.556 0.207", "H -2.363 -1.653 0.667", "H -2.309 -2.519 2.483", "H -1.182 0.813 -1.733", "H -2.544 1.562 -1.443", "H -1.129 -1.635 -0.467", "H -2.263 -0.564 -0.594"], "saddle 3": ["O -0.820 1.408 -0.008", "Si 0.526 1.468 0.917", "O 1.737 2.218 0.118", "Si 0.235 2.396 3.035", "Si -2.976 -0.537 1.073", "O -0.074 -2.101 -0.017", "P 1.302 -1.477 0.457", "O 1.827 -2.347 1.667", "O 2.220 -1.401 -0.699", "O 0.993 -0.141 1.185", "O 2.087 0.824 -2.256", "O -0.493 0.843 -2.511", "O -1.158 -1.614 -2.572", "H -1.664 0.766 0.374", "H 1.981 1.876 -0.776", "H -0.833 1.642 3.739", "H 1.497 2.307 3.814", "H -0.169 3.820 2.913", "H -3.657 -0.383 2.416", "H -4.129 -1.071 0.250", "H -2.280 -1.876 1.352", "H -0.846 -2.024 0.597", "H 2.113 -3.248 1.433", "H 2.740 0.932 -2.964", "H 2.264 -0.047 -1.819", "H 0.522 0.851 -2.571", "H -0.778 -0.148 -2.596", "H -0.692 1.110 -1.541", "H -0.723 -2.118 -3.278", "H -0.755 -1.929 -1.736"]}, "run_times": ["search by a learned potential (OrbMol-v2) plus a model of solvation (30 atoms): 766 s on 32 vCPUs (AMD EPYC).", "convergence of saddles, with the descents to their ends, by B3LYP-D4 in C-PCM water, in PySCF, 5 runs (30 atoms): 693 to 3,323 s each on 16 vCPUs (AMD EPYC, Intel Xeon).", "relaxation of the lowest candidates by B3LYP-D4 in C-PCM water, in PySCF, 7 runs (30 atoms): 62 to 687 s each on 16 vCPUs (AMD EPYC, Intel Xeon).", "vibrations by B3LYP-D4 in C-PCM water, in PySCF, 10 runs (30 atoms): 734 to 1,142 s each on 32 vCPUs (AMD EPYC, Intel Xeon).", "def2-TZVPD single points in PySCF, in four functionals in SMD water, and in ωB97M-V also in C-PCM and a vacuum, 12 runs (30 atoms): 543 to 1,326 s each on 8 vCPUs (AMD EPYC, Intel Xeon).", "search by a learned potential (OrbMol-v2) plus a model of solvation, 5 runs (13 to 30 atoms): 25 to 1,115 s each on 16 vCPUs (AMD EPYC, Intel Xeon).", "relaxed scan of a bond by B3LYP-D4 in C-PCM water, in PySCF (30 atoms): 687 s on 16 vCPUs (Intel Xeon).", "relaxation of the lowest candidates by B3LYP-D4 in C-PCM water, in PySCF, 5 runs (5 to 17 atoms): 15 to 276 s each on 4 vCPUs (AMD EPYC, Intel Xeon).", "vibrations by B3LYP-D4 in C-PCM water, in PySCF, 3 runs (5 to 13 atoms): 13 to 368 s each on 4 vCPUs (AMD EPYC).", "vibrations by B3LYP-D4 in C-PCM water, in PySCF, 3 runs (16 to 17 atoms): 212 to 255 s each on 16 vCPUs (AMD EPYC, Intel Xeon).", "def2-TZVPD single points in PySCF, in four functionals in SMD water, and in ωB97M-V also in C-PCM and a vacuum, 6 runs (5 to 17 atoms): 30 to 459 s each on 4 vCPUs (AMD EPYC, Intel Xeon).", "search by a learned potential (OrbMol-v2) plus a model of solvation, 2 runs (5 to 8 atoms): 16 to 161 s each on 4 vCPUs (AMD EPYC).", "relaxation of the lowest candidates by B3LYP-D4 in C-PCM water, in PySCF (16 atoms): 198 s on 8 vCPUs (Intel Xeon).", "ωB97M-V/def2-QZVPPD single point in SMD water, in PySCF, 8 runs (30 atoms): 325 to 651 s each on 16 vCPUs (AMD EPYC, Intel Xeon).", "ωB97M-V/def2-QZVPPD single point in SMD water, in PySCF (13 atoms): 96 s on 4 vCPUs (AMD EPYC).", "ωB97M-V/def2-QZVPPD single point in SMD water, in PySCF (17 atoms): 112 s on 8 vCPUs (AMD EPYC)."]}